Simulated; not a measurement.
{"formula": "K3LiCd2F9", "space_group": "P-3m1", "property": "orbital make-up of the electronic states", "method": {"name": "r²SCAN, with Löwdin's projections of the states", "program": "our DFT code", "known_error": "In our tests on 61 crystals, our DFT code and VASP agreed within 0.05 eV on a centre and 1 point on a share nine times in ten, but another choice of orbitals often changes a share by 10 to 60% of itself, and typically moves a centre by 0.1 eV, or by 0.3 for an early metal's d and 0.7 for a metal's p."}, "notes": ["Our DFT code projects the states on free atoms' orbitals, made orthogonal by Löwdin's method, and our own script averages over energy, so counts and shares are approximate.", "A shell's centre is the mean energy of the middle 80% of its filled states, over all its element's atoms, and its marks are the means around their 10% and 90% points. Its count includes its share of the bonds, so a formally empty shell has one too.", "What a shell has below the lowest energy that is counted, as in the 2s bands of N, O and F, is left out, so its count can be short.", "In our tests against measurement (in arXiv:1505.05245 and arXiv:2007.11150), r²SCAN put the d states of Zn and Cd 1.6 to 3.2 eV too high.", "Energies are from the Fermi level, and states are counted down to −12 eV, or −17 for K 3p and Cd 4d. A shell may have gaps between its marks, so its centre is a mean and needn't be a level. Weight in a distant band can pull a mark far out, and the centre too.", "Densities of states are of both spins, and are converged to about 5%, except beside narrow peaks and in dips. Those at the Fermi level are averaged over about 0.1 eV, so beside a steep edge they take in its tail.", "The empty d shell of K isn't projected on, though those of Ca, Sr and Ba are. So the other atoms' figures take in part of that weight, and can read up to about a fifth higher than they would beside one of those three.", "The rest of the states lies in shells that aren't named, such as most elements' outer s, or in no orbital, as between the atoms. Most metals' empty p shells aren't projected on, so their neighbours' counts and shares take in part of that weight.", "The remaining notes are on the crystal's structure and ground state.", "Without a U, r²SCAN can turn an insulating oxide or halide with moments into a metal.", "r²SCAN can give a metal moments that are too large, or that the real one lacks, and can choose the wrong order."], "caution": "The crystal's structure or ground state is in some doubt; see the notes after the results.", "structure": {"cell": {"a": 5.92, "c": 7.346}, "sites": [["K", "1a", 0, 0, 0], ["K", "2d", "1/3", "2/3", 0.3524], ["Li", "1b", 0, 0, 0.5], ["Cd", "2d", "1/3", "2/3", 0.8195], ["F", "3e", 0.5, 0, 0], ["F", "6i", 0.1599, 0.8401, 0.6611]], "relaxed_in": "r²SCAN", "starting_structure": "a calculated one from the Alexandria database"}, "values": {"filled_shells": {"K 3p": {"electrons_per_atom": 6.0, "centre_eV": -10.48, "lower_mark_eV": -10.6, "upper_mark_eV": -10.4}, "Cd 4d": {"electrons_per_atom": 9.8, "centre_eV": -5.56, "lower_mark_eV": -6.4, "upper_mark_eV": -2.7}, "F 2p": {"electrons_per_atom": 5.7, "centre_eV": -1.79, "lower_mark_eV": -4.0, "upper_mark_eV": -0.8}}, "states_at_the_fermi_level_per_eV_per_atom": 0.18, "mean_states_per_eV_per_atom_in_ranges_from_the_fermi_level": {"−1.5 to 0 eV": 1.0, "−0.3 to 0 eV": 0.24, "0 to 0.3 eV": 0.22, "0 to 1.5 eV": 0.044}, "shares_at_the_fermi_level_percent": {"F 2p": 77, "Cd 4d": 22, "the rest": 1}, "states_at_the_fermi_level_per_eV_per_atom_of_its_element": {"Cd 4d": 0.29, "F 2p": 0.23}}, "ground_state": {"method": "r²SCAN", "program": "our DFT code", "energy_above_hull_meV_per_atom": 19, "magnetic_order": "ferromagnetic", "kind_of_order_is_decided_in_this_method": false}, "notes_on_the_results": {"notes": ["Within 1.5 eV of the Fermi level the density of states, per eV and atom and averaged over about 0.1 eV, is highest (2.06) at −1.20 eV. It stays above half of that from −1.88 to −0.73 eV, which reaches beyond those 1.5 eV. Within 1.5 eV of the Fermi level it is lowest (0.000) at the upper end of that range.", "The remaining notes are on the crystal's structure and ground state.", "The magnetic order is undecided, since a rougher run with opposed spins, which are slight within the atomic spheres, ended near or below parallel spins and wasn't followed up.", "The ground state's Fermi level lies about 0.2 eV below a gap of about 5.1 eV, with 1 hole between them for every 15 atoms."]}, "run_times": {"this_property": ["Our DFT code, r²SCAN single point with density of states (15 atoms, 245 k-points, 1,521-point k-mesh for the density of states, spin-polarised): 63 s on 16 vCPUs (Intel Xeon)."]}}